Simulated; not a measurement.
{"formula": "GdRu2", "space_group": "P6_3/mmc", "property": "relaxed structure and ground state", "method": {"name": "r²SCAN", "program": "dft", "in_general": "The crystal is relaxed with density functional theory in a plane-wave PAW code, using r²SCAN, a meta-GGA functional, with spin. DFT starts from a learned potential's guess (PET-MAD or PET-OMat) where that lies near the starting structure, and from the starting structure too where the guess goes far. A few collinear magnetic orders are tried wherever a moment survives, and the relaxation keeps the starting symmetry unless such an order lowers it. All this is at 0 K, for perfectly ordered crystals, without zero-point energy, spin–orbit coupling, a Hubbard U or long-range dispersion forces."}, "structure": {"cell": {"a": 5.271, "c": 8.928}, "sites": [["Gd", "4f", "1/3", "2/3", 0.0665], ["Ru", "2a", 0, 0, 0], ["Ru", "6h", 0.83, 0.66, 0.25]], "relaxed_in": "r²SCAN", "starting_structure": "a calculated one from the Open Quantum Materials Database", "before_relaxation": {"space_group": "P6_3/mmc", "cell": {"a": 5.271, "c": 8.945}, "sites": [["Gd", "4f", "1/3", "2/3", 0.0667], ["Ru", "2a", 0, 0, 0], ["Ru", "6h", 0.8298, 0.6596, 0.25]]}}, "values": {"volume_Å3_per_atom": 17.9, "density_g_per_cm3": 11.11, "formation_energy_eV_per_atom": -0.255, "cohesive_energy_eV_per_atom": 5.79, "band_gap_eV": 0.0, "magnetic_order": "ferrimagnetic", "net_spin_moment_μB_per_formula_unit": 6.24, "largest_atomic_spin_moment_μB": 7.18}, "notes_on_the_results": {"notes": ["Relaxed GdRu₂: space group P6_3/mmc, 12 atoms in the primitive cell, 17.90 Å³ per atom, 11.11 g/cm³", "Neighbours: Gd has 12 Ru (9 at 3.10 and 3 at 3.19 Å) and 4 Gd (3 at 3.27 and 1 at 3.28 Å). Ru1 has 6 Ru at 2.72 Å and 6 Gd at 3.10 Å [icosahedron]. Ru2 has 6 Ru (2 at 2.58, 2 at 2.69 and 2 at 2.72 Å) and 6 Gd (4 at 3.10 and 2 at 3.19 Å) [icosahedron].", "Formation energy: −0.255 eV per atom, from ferromagnetic hcp Gd (space group P6_3/mmc) and hcp Ru (space group P6_3/mmc).", "Cohesive energy: 5.79 eV per atom, from free atoms. The elements' own are Gd 4.02, Ru 6.30. The calculated values leave out spin–orbit coupling, which lowers the cohesive energy of this crystal by 0.13 eV per atom, to 5.66. That estimate has only the changes in the elements' own cohesive energies.", "Magnetism: ferrimagnetic, with a net moment of 6.24 μB per formula unit (μ₀M = 1.355 T). Spins are parallel out to 2.69 Å, and opposed in all of the Gd–Ru2 pairs at 3.10 Å and in all at 3.19 Å. That leaves out the Ru atoms with smaller moments. The moments within atomic spheres, whose radii are about 0.4 of each atom's shortest bond and so grow with it, are Gd 7.18, Ru1 −0.36, Ru2 −0.66 μB.", "This is the lowest state found from 47 collinear starts. On the structure relaxed from parallel spins, rougher runs with fewer k-points give the states these energies in meV per magnetic atom, by the share of pairs that are opposed: this order (none of Ru1–Ru2 at 2.72 Å, none of Ru1–Ru1 at 4.46 Å, none of Ru2–Ru2 at 4.73 Å, none of Gd–Gd at 3.27 Å and all of Gd–Ru1 at 3.10 Å), 0; all of Ru2–Ru2 at 4.73 Å and 3/4 of Gd–Gd at 3.27 Å (0.6 μB on only 3/4 of the Ru), +7.7; half of Ru1–Ru2 at 2.72 Å, all of Ru2–Ru2 at 4.73 Å, half of Gd–Gd at 3.27 Å and all of Gd–Ru1 at 3.10 Å (0.2 to 0.6 μB on only 7/8 of the Ru), +11.8. Some spins of a parallel start turned over by themselves, so there is no relaxed parallel state to compare with. The list leaves out further states, from +11.9 up. The atoms that count as magnetic here are all of the Gd and 3/4 of the Ru.", "Band gap (r²SCAN): none, so it is a metal. The density of states at the Fermi level, averaged over about 0.1 eV, is 0.97 per eV per atom. Its spin polarisation is 7%, in favour of the majority spin."]}, "run_times": {"this_calculation": ["r²SCAN single point, 14 runs (12 atoms, spin-polarised): from 40 s to 3.8 min (both of those: 196 k-points, light settings) on 4 vCPUs (AMD EPYC), summing to 31 min.", "r²SCAN single point, 12 runs (12 atoms, 196 k-points, spin-polarised, light settings): 31 s to 1.8 min each on 16 vCPUs (AMD EPYC), summing to 13 min.", "r²SCAN relaxation, 2 runs (12 atoms, 245 k-points, spin-polarised, 5 steps): 17 to 34 s each on 16 vCPUs (AMD EPYC).", "r²SCAN single point, 13 runs (12 atoms, 196 k-points, spin-polarised, light settings): 17 to 76 s each on 4 vCPUs (AMD EPYC), summing to 9.4 min.", "r²SCAN single point, 11 runs (12 atoms, spin-polarised): from 19 s to 51 s (both of those: 196 k-points, light settings) on 16 vCPUs (AMD EPYC), summing to 6.0 min.", "r²SCAN single point with band energies (12 atoms, 600 k-points, bands at 125 k-points, spin-polarised): 47 s on 16 vCPUs (AMD EPYC).", "Together these used 8.1 vCPU-hours."]}}